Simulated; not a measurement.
{"formula": "Ba2Pd2Al", "space_group": "R-3m", "property": "magnetic ground state among collinear orders", "method": {"name": "r²SCAN+rVV10", "program": "dft", "known_error": "On metals with no moment on V to Ni or in an f shell in our tests, it told rightly whether a magnet has a net moment or is an antiferromagnet in 4 of 7, gave moments to 7 of 18 that have no magnetic order, and made weak magnets' moments several times too large. Its competing phases and elements may have used any of our builds. Put on one zero, their energies agreed within 0.13 meV per atom in nine of ten, but about one magnetic run in fifty ended in another state."}, "notes": ["The moments are spins alone, and a site's is that within a sphere whose radius is about 0.4 of its atom's shortest bond.", "The polarisation is averaged over about 0.1 eV."], "caution": "Some of these results are doubtful; see the notes after them.", "values": {"magnetic_order": "ferromagnetic", "kind_of_order_is_decided_in_this_method": false, "net_moment_μB_per_formula_unit": 0.77, "magnetisation_T": 0.056, "site_moments_μB": {"Ba": 0.05}, "spin_polarisation_at_fermi_level_percent": 14, "list_of_orders": [{"order": "parallel spins", "energy_meV_per_magnetic_atom": 0}, {"order": "no moments", "energy_meV_per_magnetic_atom": 23}]}, "structure": {"cell": {"a": 4.378, "c": 28.792}, "sites": [["Ba", "6c", 0, 0, 0.4268], ["Pd", "6c", 0, 0, 0.3124], ["Al", "3a", 0, 0, 0]], "relaxed_in": "r²SCAN+rVV10", "starting_structure": "a calculated one from the Alexandria database"}, "ground_state": {"method": "r²SCAN+rVV10", "program": "dft", "energy_above_hull_meV_per_atom": 11}, "notes_on_the_results": {"notes": ["By their coarse meshes of k-points, the list's energies can be several meV off.", "In a separate calculation of its elastic constants at 0 K, a strain lowered the structure's energy, so it came out mechanically unstable. These values are for it undistorted.", "The crystal's strongest bonds, judged by their lengths, formed layers before its relaxation, and now form a three-dimensional network.", "The magnetic order is undecided, since no order with opposed spins was tried. The values are for parallel spins. DFT often gives a metal weak moments that the real one lacks, so this one's may not be real.", "This is the lowest state found from two collinear starts. The list's distances and energies, per Ba, are from rougher runs with fewer k-points, on the structure relaxed from parallel spins. With the two compared states relaxed and with the full k-points, the best other state lies 21 meV per Ba higher. Most of the moment lies outside the spheres of the atoms that count as magnetic, so these energies aren't couplings between those atoms' spins."]}}